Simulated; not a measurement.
{"formula": "Rb2C2O4", "space_group": "P2_1/c", "property": "band gap", "method": {"name": "HSE06, without phonons or spin–orbit coupling, but for the values that name the coupling", "program": "dft"}, "notes": ["HSE06's band edges were sought on its k-mesh, at points where the ground state's bands lie at or near their edges, and where its own levels pointed to a narrower gap. So a place that symmetry doesn't fix is usually taken from those bands, and is only rough.", "Coordinates of k are in the reciprocal axes of the conventional cell."], "structure": {"cell": {"a": 6.292, "b": 10.405, "c": 8.268, "beta": 98.48}, "sites": [["Rb", "4e", 0.2137, 0.2026, 0.0214], ["Rb", "4e", 0.2675, 0.5844, 0.1642], ["C", "4e", 0.1889, 0.5561, 0.775], ["C", "4e", 0.333, 0.6089, 0.6572], ["O", "4e", 0.0395, 0.6282, 0.8061], ["O", "4e", 0.2328, 0.054, 0.3354], ["O", "4e", 0.2666, 0.6015, 0.5065], ["O", "4e", 0.493, 0.1588, 0.7766]], "relaxed_in": "r²SCAN", "starting_structure": "a calculated one from the Materials Project"}, "values": {"band_gap_eV": 6.04, "gap_type": "indirect", "valence_top_at": "near k = (0.47, 0, −0.27)", "conduction_bottom_at": "Γ", "least_direct_gap_eV": 6.1, "least_direct_gap_at": "Γ", "band_gap_with_spin_orbit_eV": 6.04}, "ground_state": {"method": "r²SCAN", "program": "dft", "energy_above_hull_meV_per_atom": 31, "band_gap_eV": 4.78, "magnetic_order": "none"}, "notes_on_the_results": {"notes": ["Spin–orbit coupling doesn't change the gap in r²SCAN on this structure, and so is taken not to change HSE06's."], "on_the_method": {"known_error": "In our tests on 19 crystals other than halides to which it gave over 6 eV, HSE06 missed the measured gap, mostly an edge of absorption, by 0.65 eV on average, and was usually too narrow."}}, "run_times": {"this_property": ["HSE06 single point with band energies (32 atoms, 12 k-points, bands at 7 k-points): 35 s on 16 vCPUs (AMD EPYC).", "r²SCAN+SOC single point with band energies (32 atoms, 20 k-points, with a search for the band edges over many further k-points): 33 s on 16 vCPUs (AMD EPYC).", "Together these used 18 vCPU-minutes.", "Of these, the runs added for a study of the band edges with spin–orbit coupling (methods run: r²SCAN+SOC) used 8.8 vCPU-minutes.", "A calculation may also rest on runs that weren't added for it."]}}